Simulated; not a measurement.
{"capacitor": "A film of polar (Pca2₁) Hf₀.₅Zr₀.₅O₂ (001), 8 cation planes thick, at the polar bulk's lattice, between Mo(110) electrodes, with Al in place of the metal of the electrode's first plane at the top face", "model": "It's a periodic stack at 0 K, which starts as one domain with abrupt, coherent interfaces, though the search may move their outermost anions. One slab of the electrode joins the film's top to the next image's bottom, which shorts the capacitor. The cell's area is 79.2 Å², each plane has 6 of the film's cations, and the electrodes are strained onto it. The alloy is one ordered arrangement, with the same composition in every layer, so its gap can differ from a random alloy's. Unless a change is named, the film starts stoichiometric, with each face ending in half of a plane of O, one for each outermost cation. Polarisation is counted from the cubic fluorite's, with every O kept between its two planes of cations.", "method": "Plane-wave PAW DFT in VASP 6.6.1 at 520 eV, with 2 irreducible k-points, Gaussian smearing of 0.15 eV and no spin. For each face the learned potential PET-MAD proposed structures, from a basin-hopping search of the registry and the outermost atoms' places, at one orientation of the electrode. Where it found several low ones, they were ranked by three DFT steps each, in a film of 6 cation planes whose middle was held as in the bulk. The whole stack's atoms and its third cell vector were then relaxed in r²SCAN+rVV10, with PET-MAD proposing the steps. Every other method is a single point on that structure. A barrier is the distance from the Fermi level to the film's band edge, extrapolated to its outermost cations along the straight line of the electrostatic potential at its middle's atoms, whose slope is the field. In a polar (001) fluorite that line is fitted with a tail from each face, which falls to 31% a plane, so its field is the one that the middle would have without the faces' distortions. r²SCAN+rVV10's edges are those of a crystal that repeats the film's middle, on a Γ-centred mesh and without spin–orbit coupling. Each other method's edges are those, moved by its difference from r²SCAN+rVV10 in the bulk. r²SCAN+rVV10, PBEsol, LDA and RPBE, whose gaps are too small, are each self-consistent in the whole stack, as is TASK, whose gap is wider. The values with HSE06's edges keep r²SCAN+rVV10's potential and Fermi level in the stack. The polarisation is the Berry phase of the crystal that repeats the middle, and the displacement field adds the electrons' response to the film's field, by PBEsol's optical permittivity. A layer's offset is null where it lacks a fifth or more of the bulk's anions. A contact is a pair within 1.2 times the sum of its covalent radii, and isn't a bond where anions lie between two metals.", "known_errors": "These ideal interfaces miss our marks against measured ones, which are rough, oxidised and full of defects. Our 52 barriers with HSE06's edges are a mean of 0.6 eV (28%) off, counting three that we couldn't calculate as wholly wrong, and their changes between electrodes 0.47 eV (94%), with 71% of signs right. In GaN the Fermi level always came out too near the valence band, by up to 1.2 eV. In our own tests, HSE06 in the whole stack differed from its edges alone by a mean of 0.15 eV, and by up to 0.7 (25%). An electrode twice as thick moved two stacks' barriers by up to 0.07 eV (3%), and Quantum ESPRESSO matched VASP's PBEsol barriers to a mean of 0.01 eV (under 1%). The barriers' changes on switching also miss our mark. Eight are a mean of 0.7 eV (130%) from measured ones, which is worse than guessing no change. SrRuO₃'s screening length on BaTiO₃ is 2.1 and 3.4 times two measured ones. An electrode twice as thick moved two stacks' changes by 0.05 eV (14 and 10%). The four built-in voltages that we checked against measurements were a mean of 1.3 V (about 190%) off, and two had the wrong sign. These energies have no measured values to be checked against. Faces of nearly the same energy can have very different barriers, and the search can miss a lower one. Between HfO₂, Hf₀.₅Zr₀.₅O₂ and ZrO₂ on one electrode, beyond the usual shift between those films, 30% of the barriers differed by over 0.25 eV (14% of their mean), and the worst by 2.5 eV, which can reverse the change on switching. So such a difference may come from the face that was found, and not from the film or electrode.", "numerical_checks": {"polarised_upwards": "The relaxation took 6 DFT points, and left a largest force of 0.024 eV/Å. With the faces' tails fitted, r²SCAN+rVV10's voltage across the film, as the top's barrier less the bottom's, is -0.92 V, where a plain line gives -0.90. A single point with spin ended with no moment over 0.05 µB. A finer k-mesh moves PBEsol's barriers by up to 0.029 eV (0.7% of its gap), and the voltage across the film from -0.789 to -0.805 V (by 2%).", "polarised_downwards": "The relaxation took 13 DFT points, and left a largest force of 0.028 eV/Å. With the faces' tails fitted, r²SCAN+rVV10's voltage across the film, as the top's barrier less the bottom's, is -0.19 V, where a plain line gives -0.05. A single point with spin ended with no moment over 0.05 µB. A finer k-mesh moves PBEsol's barriers by up to 0.039 eV (1.0% of its gap), and the voltage across the film from -0.205 to -0.182 V (by 11%)."}, "the_film's_bulk": {"lattice": "stress-free", "atoms_in_its_cell": 12, "that_cell's_r²SCAN+rVV10_edges_A": [5.245, 5.035, 5.057], "angles_deg": [90.0, 90.0, 90.0], "gaps_eV": {"r²SCAN+rVV10": 4.59, "PBEsol": 4.03, "LDA": 3.97, "RPBE": 4.14, "TASK": 5.33, "HSE06": 5.75}, "the_polar_phase's_r²SCAN+rVV10_polarisation_across_the_film_uC_per_cm2": 54.7, "its_PBEsol_optical_permittivity": 5.22}, "the_electrodes": {"crystal": "bcc Mo", "face": "Mo(110)", "r²SCAN+rVV10_bulk_a_b_c_A": [3.14, 3.14, 3.14], "principal_strains_to_fit_the_film_percent": [2.6, 0.7], "atomic_planes": 5, "atoms_in_its_first_plane": {"Mo": 11}}, "on_switching": {"about": "Each polarity has its own lowest interfaces, so these include any change in their bonding or registry, which a real electrode may not follow. The effective screening length is ε₀ times the barrier's change over the displacement field's, and is negative where that bonding outweighs the imperfect screening.", "the_bottom_electrode": {"electron_barrier_with_the_polarisation_pointing_away_less_towards_it_eV": {"r²SCAN+rVV10": -0.03, "PBEsol": -0.02, "LDA": -0.01, "RPBE": -0.03, "TASK": -0.05, "the_methods_agree_in_sign": "too close to tell", "PBEsol_on_a_finer_k-mesh": -0.01}, "r²SCAN+rVV10_effective_screening_length_A": -0.003}, "the_top_electrode": {"electron_barrier_with_the_polarisation_pointing_away_less_towards_it_eV": {"r²SCAN+rVV10": 0.76, "PBEsol": 0.6, "LDA": 0.58, "RPBE": 0.65, "TASK": 0.9, "the_methods_agree_in_sign": "yes", "PBEsol_on_a_finer_k-mesh": 0.63}, "r²SCAN+rVV10_effective_screening_length_A": 0.068}, "built-in_voltage_as_the_top's_electron_barrier_less_the_bottom's_interpolated_to_no_displacement_field_V": {"r²SCAN+rVV10": -0.6, "PBEsol": -0.54, "LDA": -0.53, "RPBE": -0.54, "TASK": -0.67, "the_methods_agree_in_sign": "yes"}, "mean_of_the_two_electron_barriers_upwards_less_downwards_eV": {"r²SCAN+rVV10": -0.4, "PBEsol": -0.31, "LDA": -0.29, "RPBE": -0.34, "TASK": -0.48, "the_methods_agree_in_sign": "yes"}, "energy_polarised_upwards_less_downwards_J_per_m2": {"r²SCAN+rVV10": 0.44, "PBEsol": 0.41, "LDA": 0.42, "RPBE": 0.41, "the_methods_agree_in_sign": "yes", "PBEsol_on_a_finer_k-mesh": 0.39}, "r²SCAN+rVV10_voltage_on_the_top_electrode_that_would_make_both_equally_stable_to_first_order_V": -0.44}, "what_the_change_does": {"about": "These are against the same capacitor with no change. The changed face was searched afresh, so they include any change in its reconstruction or registry, which can outweigh a small change's own effect.", "without_the_change": "It stays polar, with 98% of the bulk's polarisation across its middle.", "polarised_upwards": {"outcome": "It stays polar, with 83% of the bulk's polarisation across its middle.", "shift_of_the_top's_electron_barrier_eV": {"r²SCAN+rVV10": -0.97, "PBEsol": -0.83, "LDA": -0.82, "RPBE": -0.87, "TASK": -1.11, "the_methods_agree_in_sign": "yes"}}, "polarised_downwards": {"outcome": "It stays polar, with 103% of the bulk's polarisation across its middle.", "shift_of_the_top's_electron_barrier_eV": {"r²SCAN+rVV10": -0.29, "PBEsol": -0.3, "LDA": -0.31, "RPBE": -0.28, "TASK": -0.29, "the_methods_agree_in_sign": "yes"}}}, "polarised_upwards": {"outcome": "It stays polar, with 83% of the bulk's polarisation across its middle.", "between_the_outermost_cation_planes_A": 17.67, "barriers_at_the_bottom_and_top_eV": {"HSE06's edges on r²SCAN+rVV10's line-up": {"for_electrons": [1.86, 0.94], "for_holes": [3.88, 4.8]}, "r²SCAN+rVV10": {"for_electrons": [1.44, 0.52], "for_holes": [3.14, 4.06]}, "PBEsol": {"for_electrons": [1.22, 0.43], "for_holes": [2.8, 3.59]}, "LDA": {"for_electrons": [1.17, 0.39], "for_holes": [2.8, 3.58]}, "RPBE": {"for_electrons": [1.28, 0.46], "for_holes": [2.85, 3.67]}, "TASK": {"for_electrons": [1.73, 0.69], "for_holes": [3.58, 4.62]}, "PBEsol_on_a_finer_k-mesh": {"for_electrons": [1.25, 0.44], "for_holes": [2.77, 3.57]}}, "upward_field_in_the_film_MV_per_cm": {"r²SCAN+rVV10": -5.2, "PBEsol": -4.5, "LDA": -4.4, "RPBE": -4.6, "TASK": -5.9}, "r²SCAN+rVV10_in_the_middle": {"upward_polarisation_of_its_structure_at_no_field_uC_per_cm2": 45.6, "upward_displacement_field_uC_per_cm2": 43.2, "strain_across_the_film_percent": 0.3}, "r²SCAN+rVV10_cation_planes_from_the_bottom": {"height_A": [0.0, 2.5, 5.04, 7.58, 10.12, 12.65, 15.2, 17.67], "cations'_offset_above_their_layer's_anions_A": [null, 0.23, 0.25, 0.25, 0.25, 0.24, 0.24, null], "that_offset_in_the_bulk_A": [0.29, 0.29, 0.29, 0.29, 0.29, 0.29, 0.29, 0.29], "states_at_the_Fermi_level_per_eV_and_cation": [0.11, 0.0079, 0.00049, 6.5e-05, 0.00019, 0.002, 0.024, 0.18], "cations'_mean_Bader_charge_e": [2.43, 2.67, 2.67, 2.67, 2.67, 2.67, 2.66, 2.24]}, "r²SCAN+rVV10_interfaces": {"bottom": {"outermost_cations_to_the_electrode's_first_plane_A": 2.76, "that_plane's_buckling_A": 0.27, "outermost_non-metals'_heights_beyond_those_cations_A": {"O": [1.1, 1.14, 1.18, 1.31, 1.32, 1.46]}, "contacts_from_the_film_to_the_electrode": [{"pair": "O–Mo", "per_nm2": 18.9, "shortest_and_mean_A": [2.08, 2.19]}, {"pair": "Hf–Mo", "per_nm2": 12.6, "shortest_and_mean_A": [2.93, 3.39]}, {"pair": "Zr–Mo", "per_nm2": 13.9, "shortest_and_mean_A": [2.94, 3.38]}], "Bader_charge_of_the_electrode's_nearer_half_e_per_nm2": 2.97, "outermost_non-metals'_mean_Bader_charges_e": {"O": -1.25}, "search": "PET-MAD relaxed 192 structures, and DFT tried 4. In J/m² over the chosen one they had 0.00, 0.04, 0.14, 0.15 in r²SCAN+rVV10, roughly, and 0.00, 0.05, 0.10, 0.11 on PET-MAD."}, "top": {"outermost_cations_to_the_electrode's_first_plane_A": 2.63, "that_plane's_buckling_A": 0.43, "outermost_non-metals'_heights_beyond_those_cations_A": {"O": [0.61, 0.85, 0.89, 0.91, 0.99, 1.08]}, "contacts_from_the_film_to_the_electrode": [{"pair": "O–Al", "per_nm2": 7.6, "shortest_and_mean_A": [1.77, 1.81]}, {"pair": "Hf–Al", "per_nm2": 12.6, "shortest_and_mean_A": [2.8, 3.2]}, {"pair": "Zr–Al", "per_nm2": 11.4, "shortest_and_mean_A": [2.86, 3.18]}], "Bader_charge_of_the_electrode's_nearer_half_e_per_nm2": 2.71, "outermost_non-metals'_mean_Bader_charges_e": {"O": -1.48}, "search": "PET-MAD relaxed 192 structures, and DFT tried 4. In J/m² over the chosen one they had 0.09, 0.00, 0.28, 0.20 in r²SCAN+rVV10, roughly, and -0.02, 0.00, 0.11, 0.11 on PET-MAD."}}, "r²SCAN+rVV10_structure": {"formula": "O96Hf24Zr24Al11Mo44", "cell_A": [[5.245, 0.0, 0.0], [0.005, 15.105, 0.0], [-1.528, 6.98, 31.649]], "only_these_atoms_are_printed": "those from 0.7 Å inside the outermost cations' planes to 3.7 Å outside", "atoms_x_y_z_A": "Mo 3.42 13.16 -2.91; Mo 0.69 14.67 -2.91; Mo 2.11 6.38 -2.88; Mo 4.91 5.05 -2.82; Mo 3.89 10.60 -2.82; Mo 2.43 3.55 -2.72; Mo 0.98 11.87 -2.70; Mo 1.53 9.31 -2.70; Mo 3.01 0.81 -2.66; Mo 4.38 7.68 -2.65; Mo 5.19 2.16 -2.64; O 1.35 5.01 -1.46; O 4.14 3.73 -1.32; O 3.40 9.19 -1.31; O 0.72 13.44 -1.18; O 3.32 14.33 -1.14; O 0.64 8.33 -1.10; Hf 5.08 14.99 -0.06; Zr 2.46 7.66 -0.03; Zr 2.44 12.70 -0.03; Hf 5.09 10.01 -0.01; Zr 2.62 2.53 0.02; Hf 5.15 5.01 0.10; O 0.85 1.56 0.67; Hf 5.21 7.71 17.53; Zr 2.40 0.25 17.56; Hf 5.09 12.42 17.60; Zr 2.60 9.95 17.74; Zr 3.07 4.73 17.79; Hf 0.39 2.81 17.80; O 2.40 2.32 18.28; O 0.92 10.89 18.52; O 4.15 6.34 18.56; O 3.46 11.72 18.58; O 1.56 8.12 18.66; O 4.12 9.05 18.75; Al 5.13 0.99 20.08; Al 2.29 2.21 20.15; Al 1.63 4.92 20.25; Al 0.53 13.50 20.25; Al 4.59 3.60 20.27; Al 2.89 14.69 20.31; Al 3.44 12.02 20.35; Al 0.94 10.78 20.35; Al 4.12 6.30 20.37; Al 1.46 7.81 20.42; Al 3.91 9.16 20.50"}}, "polarised_downwards": {"outcome": "It stays polar, with 103% of the bulk's polarisation across its middle.", "between_the_outermost_cation_planes_A": 17.62, "barriers_at_the_bottom_and_top_eV": {"HSE06's edges on r²SCAN+rVV10's line-up": {"for_electrons": [1.89, 1.71], "for_holes": [3.87, 4.05]}, "r²SCAN+rVV10": {"for_electrons": [1.47, 1.29], "for_holes": [3.13, 3.32]}, "PBEsol": {"for_electrons": [1.24, 1.03], "for_holes": [2.8, 3.0]}, "LDA": {"for_electrons": [1.18, 0.96], "for_holes": [2.81, 3.02]}, "RPBE": {"for_electrons": [1.3, 1.12], "for_holes": [2.84, 3.03]}, "TASK": {"for_electrons": [1.78, 1.59], "for_holes": [3.55, 3.74]}, "PBEsol_on_a_finer_k-mesh": {"for_electrons": [1.25, 1.07], "for_holes": [2.78, 2.97]}}, "upward_field_in_the_film_MV_per_cm": {"r²SCAN+rVV10": -1.1, "PBEsol": -1.2, "LDA": -1.2, "RPBE": -1.1, "TASK": -1.1}, "r²SCAN+rVV10_in_the_middle": {"upward_polarisation_of_its_structure_at_no_field_uC_per_cm2": -56.1, "upward_displacement_field_uC_per_cm2": -56.6, "strain_across_the_film_percent": -0.1}, "r²SCAN+rVV10_cation_planes_from_the_bottom": {"height_A": [0.0, 2.49, 5.01, 7.53, 10.06, 12.59, 15.12, 17.62], "cations'_offset_above_their_layer's_anions_A": [null, -0.29, -0.3, -0.3, -0.3, -0.29, -0.28, null], "that_offset_in_the_bulk_A": [-0.29, -0.29, -0.29, -0.29, -0.29, -0.29, -0.29, -0.29], "states_at_the_Fermi_level_per_eV_and_cation": [0.16, 0.008, 0.0007, 5.6e-05, 3.3e-05, 0.00033, 0.0044, 0.082], "cations'_mean_Bader_charge_e": [2.26, 2.66, 2.67, 2.67, 2.67, 2.67, 2.67, 2.43]}, "r²SCAN+rVV10_interfaces": {"bottom": {"outermost_cations_to_the_electrode's_first_plane_A": 2.56, "that_plane's_buckling_A": 0.3, "outermost_non-metals'_heights_beyond_those_cations_A": {"O": [0.27, 0.37, 0.47, 0.82, 0.83, 1.08]}, "contacts_from_the_film_to_the_electrode": [{"pair": "O–Mo", "per_nm2": 11.4, "shortest_and_mean_A": [2.12, 2.18]}, {"pair": "Hf–Mo", "per_nm2": 13.9, "shortest_and_mean_A": [2.78, 3.27]}, {"pair": "Zr–Mo", "per_nm2": 13.9, "shortest_and_mean_A": [2.79, 3.18]}], "the_film_is_reconstructed_here": "Its atoms under the outermost cations lie up to 0.8 Å from the bulk's sites.", "Bader_charge_of_the_electrode's_nearer_half_e_per_nm2": 0.35, "outermost_non-metals'_mean_Bader_charges_e": {"O": -1.26}, "search": "PET-MAD relaxed 192 structures, and DFT tried 4. In J/m² over the chosen one they had 0.17, 0.00, 0.04, 0.03 in r²SCAN+rVV10, roughly, and -0.03, 0.00, 0.01, 0.01 on PET-MAD."}, "top": {"outermost_cations_to_the_electrode's_first_plane_A": 2.76, "that_plane's_buckling_A": 0.37, "outermost_non-metals'_heights_beyond_those_cations_A": {"O": [1.19, 1.2, 1.39, 1.4, 1.54, 2.03]}, "contacts_from_the_film_to_the_electrode": [{"pair": "O–Al", "per_nm2": 13.9, "shortest_and_mean_A": [1.76, 1.88]}, {"pair": "Hf–Al", "per_nm2": 7.6, "shortest_and_mean_A": [2.83, 3.22]}, {"pair": "Zr–Al", "per_nm2": 8.8, "shortest_and_mean_A": [2.97, 3.16]}], "Bader_charge_of_the_electrode's_nearer_half_e_per_nm2": 5.81, "outermost_non-metals'_mean_Bader_charges_e": {"O": -1.56}, "search": "PET-MAD relaxed 192 structures, and DFT tried 4. In J/m² over the chosen one they had 0.00, 0.00, 0.05, 0.13 in r²SCAN+rVV10, roughly, and 0.00, 0.02, 0.13, 0.18 on PET-MAD."}}, "r²SCAN+rVV10_structure": {"formula": "O96Hf24Zr24Mo44Al11", "cell_A": [[5.245, 0.0, 0.0], [0.005, 15.105, 0.0], [0.637, -7.338, 31.597]], "only_these_atoms_are_printed": "those from 0.7 Å inside the outermost cations' planes to 3.7 Å outside", "atoms_x_y_z_A": "Mo 2.85 0.61 -2.73; Mo 0.01 1.99 -2.70; Mo 0.92 11.60 -2.59; Mo 1.25 8.85 -2.59; Mo 1.57 6.14 -2.57; Mo 3.84 10.23 -2.56; Mo 2.22 3.34 -2.56; Mo 3.95 7.47 -2.54; Mo 0.53 14.30 -2.48; Mo 4.56 4.83 -2.46; Mo 3.26 12.89 -2.42; O 4.09 1.16 -1.08; O 3.81 8.84 -0.83; O 3.59 3.71 -0.82; O 1.17 8.99 -0.47; O 0.66 14.36 -0.37; O 3.24 13.22 -0.27; Zr 2.51 10.38 -0.11; Zr 2.48 5.25 -0.09; Hf 5.20 7.49 -0.07; Hf 5.15 12.53 -0.01; Zr 2.55 0.00 0.04; Hf 5.04 2.57 0.23; O 4.50 13.65 16.93; O 1.84 9.14 17.02; Hf 0.13 5.16 17.55; Zr 2.78 2.49 17.61; Hf 0.22 0.24 17.62; Hf 0.13 10.09 17.63; Zr 2.81 12.68 17.65; Zr 2.80 7.38 17.65; O 4.01 6.04 18.80; O 1.76 1.14 18.82; O 1.43 6.31 19.00; O 4.45 1.45 19.01; O 0.44 3.92 19.15; O 2.90 3.38 19.64; Al 0.16 12.85 20.19; Al 4.62 3.00 20.24; Al 1.64 4.69 20.26; Al 3.15 11.40 20.31; Al 3.65 8.79 20.32; Al 0.72 10.11 20.40; Al 2.52 13.98 20.41; Al 1.27 7.39 20.47; Al 2.05 1.72 20.48; Al 4.76 0.37 20.51; Al 4.07 6.07 20.57"}}, "notes_on_the_results": {"doubts": ["With the film polarised downwards, the top electrode's plane 1, counted from the film, slid over the next by 0.3 Å, out of its crystal's stacking."]}, "run_times": ["r²SCAN+rVV10 relaxation of the film's bulk crystal in VASP (12 atoms): 974 s on 32 vCPUs (AMD EPYC).", "r²SCAN+rVV10, PBEsol, LDA, RPBE, TASK band edges of the film's bulk crystal in VASP (12 atoms): 110 s on 32 vCPUs (AMD EPYC).", "HSE06 band edges of the film's bulk crystal in VASP (12 atoms): 2,856 s on 32 vCPUs (AMD EPYC).", "r²SCAN+rVV10 Berry phases and PBEsol optical permittivity of the film's bulk crystal in VASP (12 atoms): 1,084 s on 32 vCPUs (AMD EPYC).", "r²SCAN+rVV10 relaxation of an electrode's bulk crystal in VASP (2 atoms): 164 s on 16 vCPUs (AMD EPYC).", "search for an interface's structure with the learned potential PET-MAD, 4 runs (127 atoms): 775 to 1,125 s each on 32 vCPUs (AMD EPYC, Intel Xeon).", "first relaxation of a capacitor with the learned potential PET-MAD, 18 runs (163 to 199 atoms): 15 to 40 s each on 8 vCPUs (AMD EPYC, Intel Xeon).", "r²SCAN+rVV10 relaxation of a capacitor in VASP, with steps from PET-MAD, 19 runs (163 to 199 atoms): 1,521 to 7,299 s each on 32 vCPUs (AMD EPYC, Intel Xeon).", "r²SCAN+rVV10 single point of a capacitor in VASP, with Bader charges by critic2, 3 runs (199 atoms): 974 to 2,092 s each on 32 vCPUs (AMD EPYC, Intel Xeon).", "PBEsol, LDA, RPBE single points of a capacitor in VASP, 3 runs (199 atoms): 1,388 to 2,089 s each on 32 vCPUs (AMD EPYC, Intel Xeon).", "PBEsol single point of a capacitor in VASP, 3 runs (199 atoms): 1,332 to 3,651 s each on 32 vCPUs (AMD EPYC).", "r²SCAN+rVV10 single point of a capacitor with spin in VASP, 3 runs (199 atoms): 3,607 to 4,545 s each on 32 vCPUs (AMD EPYC, Intel Xeon).", "TASK single point of a capacitor in VASP, 3 runs (199 atoms): 1,354 to 3,344 s each on 32 vCPUs (AMD EPYC, Intel Xeon).", "r²SCAN+rVV10 band edges and Berry phase of a crystal that repeats the film's middle in VASP, 3 runs (12 atoms): 83 to 96 s each on 32 vCPUs (AMD EPYC, Intel Xeon)."]}